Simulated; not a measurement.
{"formula": "Yb2CoIrO6", "space_group": "C2/m", "property": "band gap", "method": {"name": "HSE06, without phonons or spin–orbit coupling", "program": "dft", "known_error": "In our tests on 44 magnetic insulators of 3d metals, HSE06 missed the measured gap, mostly an edge of absorption, by 0.7 eV on average, and was usually too wide."}, "notes": ["The least direct gap is taken within one spin.", "HSE06 with spin–orbit coupling isn't set up here for magnets.", "Spin–orbit coupling, which is left out, splits a partly filled f shell, and may change this gap markedly.", "An atomic sphere holds only a third to three quarters of a 4d or 5d ion's spin.", "Coordinates of k are in the reciprocal axes of the conventional cell.", "The remaining notes are on the crystal's structure and ground state.", "r²SCAN binds trivalent Yb too weakly, by about 0.6 eV for each Yb atom beyond its usual error, and divalent YbCl₂ by 0.4, in our tests against measurement. It also puts Yb's filled 4f levels too high, which narrows the gap of a compound of divalent Yb or closes it.", "The magnetic orders were compared without spin–orbit coupling, which is strong on Ir, and can change which is lowest.", "r²SCAN+U can choose the wrong magnetic order, or give one to a crystal that really has none."], "caution": "Some of these results are doubtful; see the notes after them.", "values": {"band_gap_eV": 0.61, "gap_type": "indirect", "valence_top_at": "zone-boundary point k = (1, 0, 0)", "conduction_bottom_at": "zone-boundary point k = (0, 0, 0.5)", "least_direct_gap_eV": 0.7, "least_direct_gap_at": "zone-boundary point k = (1, 0, 0)", "band_gap_with_spin_orbit_eV": null, "sizes_of_the_largest_moments_within_atomic_spheres_μB": {"Co": 2.54, "Yb": 0.98, "Ir": 0.48}}, "structure": {"cell": {"a": 9.65, "b": 5.331, "c": 5.43, "beta": 123.98}, "sites": [["Yb", "4i", 0.2466, 0, 0.7174], ["Co", "2a", 0, 0, 0], ["Ir", "2d", 0, 0.5, 0.5], ["O", "4i", 0.2665, 0, 0.1437], ["O", "8j", 0.0752, 0.2518, 0.3238]], "relaxed_in": "r²SCAN+U (U = 2.3 eV on Co)", "starting_structure": "a calculated one from the Alexandria database"}, "ground_state": {"method": "r²SCAN+U", "program": "dft", "energy_above_hull_meV_per_atom": 113, "band_gap_eV": 0.0, "band_gap_with_spin_orbit_eV": 0.0, "magnetic_order": "ferrimagnetic"}, "notes_on_the_results": {"notes": ["Both edges belong to the spin of the negative moments.", "HSE06 can hold up moments and open a false gap in a compound of a 4d or 5d metal that is really a metal, as many ruthenates and molybdates are.", "The structure was relaxed as a metal's, since r²SCAN+U leaves it no gap.", "The remaining notes are on the crystal's structure and ground state.", "Another structure of this formula, one built by analogy with a form of Ca₂CoIrO₆, in space group P2_1/c, is not calculated here, and lies about 105 meV per atom below the crystal by learned potentials' estimate. Such an estimate is often off by about 20 meV per atom. The estimate rests on a structure that a learned potential relaxed, and DFT didn't.", "The crystal comes out as a metal with its U, which suits insulators: a U favours moments, and an order of charges or orbitals that would open a gap can be missed."]}, "run_times": {"this_property": ["HSE06 single point with band energies, 3 runs (10 atoms, 5×5×5 k-mesh, spin-polarised): from 6.0 min (bands at 5 k-points) to 7.5 min (bands at 16 k-points) on 16 vCPUs (AMD EPYC), summing to 20 min.", "PBEsol+U single point, 5 runs (10 atoms, 3×3×3 k-mesh, spin-polarised): 9 to 20 s each on 4 vCPUs (AMD EPYC), summing to 70 s.", "PBEsol+U search for the lowest filling of the orbitals (10 atoms, 3×3×3 k-mesh, spin-polarised, light settings): 46 s on 4 vCPUs (AMD EPYC).", "Together these used 5.4 vCPU-hours."]}}